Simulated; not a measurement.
{"formula": "AgPdGaO4", "space_group": "Imma", "property": "dielectric response", "method": {"name": "r²SCAN perturbation theory, at 0 K", "program": "dft", "known_error": "In our tests against measurements, in r²SCAN, electronic permittivities over 5, in transition metals' compounds, were typically 16% too high (12 crystals), and static ones under 20 in those compounds were 13% off (10, mostly measured at room temperature)."}, "notes": ["In our tests on crystals that have gaps under 1.5 eV and no Pb or Bi, the electronic permittivity was up to 40% off.", "The indices and the reflectance, at normal incidence, hold well below the gap and above the vibrations, and the polarisability is by Clausius and Mossotti's relation. A single permittivity is a mean over directions, and the single index and the reflectance follow from the mean electronic permittivity. The principal indices are listed lowest first, and the birefringence is their spread.", "Tensors have x along a and y in the plane of a and b, and a Born tensor is that of the atom at its site's listed position, with a row for each direction of the field. An element's sites are numbered in the structure's order.", "The listed frequencies are harmonic, at Γ and transverse, with each degenerate set given once. Stability away from Γ wasn't calculated.", "The remaining notes are on the crystal's structure and ground state.", "r²SCAN puts Cu's and Ag's filled d levels too high, so such a compound's gap is typically 0.8 to 1.5 eV too narrow, and can close."], "caution": "Some of these results are doubtful; see the notes after them.", "values": {"static_permittivity": 14.8, "electronic_permittivity": 9.47, "ionic_permittivity": 5.29, "refractive_index": 3.08, "principal_refractive_indices": [2.954, 2.979, 3.286], "birefringence": 0.332, "reflectance_below_the_gap": 0.26, "electronic_polarisability_Å3_per_formula_unit": 14.7, "static_permittivity_tensor": [[12.4, 0, 0], [0, 19.1, 0], [0, 0, 12.9]], "electronic_permittivity_tensor": [[8.88, 0, 0], [0, 10.8, 0], [0, 0, 8.73]], "born_charges_e": [{"site": "Ag", "mean": 1.03, "tensor": [[0.97, 0, 0], [0, 1.34, 0], [0, 0, 0.78]]}, {"site": "Pd", "mean": 2.68, "tensor": [[0.66, 0, 0], [0, 5.2, 1.82], [0, 1.08, 2.16]]}, {"site": "Ga", "mean": 3.18, "tensor": [[3.45, 0, 1.76], [0, 3.02, 0], [2.3, 0, 3.06]]}, {"site": "O1", "mean": -1.74, "tensor": [[-1.48, 0, 0], [0, -1.6, -0.18], [0, -0.66, -2.13]]}, {"site": "O2", "mean": -1.7, "tensor": [[-1.06, 0, -1.07], [0, -3.18, 0], [-0.45, 0, -0.87]]}], "infrared_active_frequencies_cm-1": [107, 114, 124, 137, 148, 214, 249, 276, 280, 351, 385, 388, 458, 469, 490, 507, 561, 577, 577, 642], "permittivity_that_each_adds": [0.08, 0.04, 0.29, 0.11, 0.33, 0.25, 0.43, 0.04, 0.3, 0.23, 1.13, 0.05, 0.14, 0.92, 0.48, 0.4, 0.05, 0.01, 0.01, 0.0], "other_optical_frequencies_cm-1": [87, 99, 110, 146, 226, 308, 337, 395, 409, 441, 447, 453, 458, 471, 499, 534, 541, 544, 631], "highest_polar_longitudinal_frequency_cm-1": 642}, "structure": {"cell": {"a": 6.026, "b": 6.33, "c": 8.724}, "sites": [["Ag", "4e", 0, 0.25, 0.6406], ["Pd", "4a", 0, 0, 0], ["Ga", "4c", 0.25, 0.25, 0.25], ["O", "8h", 0, 0.0462, 0.2313], ["O", "8i", 0.2132, 0.25, 0.0183]], "relaxed_in": "r²SCAN", "starting_structure": "a calculated one from the Alexandria database"}, "ground_state": {"method": "r²SCAN", "program": "dft", "energy_above_hull_meV_per_atom": 46, "magnetic_order": "none"}, "notes_on_the_results": {"notes": ["The k-mesh may be coarse for the vibrations. It wasn't refined further, since a small error in their forces would change the static permittivity by under 4%.", "The least direct gap is only 0.70 eV in r²SCAN, whose gaps are usually too narrow, so the electronic permittivity and the figures that grow with it may be too large. In our tests r²SCAN's ε∞ was 7% above measurement in GaAs, but 29% in Cu₂O, whose band edge has d states.", "Of the 5.29 that the ions add to the mean permittivity, 1.13 comes from the vibration at 385 cm⁻¹ (kinetic energy 71% O and 27% Pd), 0.92 from that at 469 cm⁻¹ (81% O and 19% Pd) and 0.48 from that at 490 cm⁻¹ (83% O and 12% Pd). The lowest vibration that adds 0.1 or more is at 124 cm⁻¹ (60% Ag, 28% Pd and 10% O), and adds 0.29. The polar vibrations' mean frequency, weighted by what each adds and taken over inverse squares, is 258 cm⁻¹. That leaves out those under 114 cm⁻¹, which together add only 0.08.", "The lowest optical vibration's kinetic energy is 98% Ag, and the highest one's 99% O.", "The structure's symmetry forbids piezoelectricity."]}, "run_times": {"this_property": ["r²SCAN DFPT Γ-point phonons, permittivity and Born charges with their ground state (14 atoms, 6×6×6 k-mesh, further k-points of its own for the field's response): 4.0 min on 16 vCPUs (Intel Xeon)."]}}